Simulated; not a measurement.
{"formula": "PdSeS", "space_group": "P2_12_12_1", "property": "one free layer's structure and bands, and the energy to peel it off the crystal", "method": {"name": "r²SCAN+rVV10, with HSE06 for the gap that is marked so", "program": "dft", "known_error": "In our tests its exfoliation energies lay within the wide scatter of measurements for three crystals and 35% under the one measurement for a fourth, the gaps of 11 monolayers were on average a fifth narrower than tunnelling spectra give on a substrate (which itself narrows them), and the ionisation energies of three dichalcogenides were within 0.15 eV of the usual values on a substrate, so that with the narrow gaps their affinities came out 0.4 to 0.6 eV too large, while wide-gap BN's ionisation energy was 1.5 eV too small. Those tests were all without HSE06."}, "notes": ["X lies along the layer's a, and Y along its b.", "Here k is in the reciprocal vectors of the layer's cell.", "The layer's values leave out spin–orbit coupling.", "The layer was relaxed with about 14 Å of vacuum between its images, keeping its symmetry, and wasn't tested for distortions or unstable vibrations. Its cell is converged to about 0.3% by its stress, with any steps made between relaxations in fixed cells.", "The space group and the ground state are the bulk crystal's, as are the sizes of the errors in the later notes, though their warnings about the method hold for the layer too."], "caution": "Some of these results are doubtful; see the notes after them.", "values": {"exfoliation_energy_meV_per_Å2": 26.4, "exfoliation_energy_meV_per_atom": 142, "layer_band_gap_eV": 1.56, "layer_gap_is_direct": false, "layer_least_direct_gap_eV": 1.79, "layer_valence_top_at": "a point 0.7 of the way from Γ to X", "layer_conduction_bottom_at": "a point near k = (0.41, 0.5)", "layer_band_gap_hse06_eV": 2.3, "layer_ionisation_energy_eV": 5.69, "layer_electron_affinity_eV": 4.13, "layer_magnetic_order": "none", "layer_thickness_between_outermost_nuclei_Å": 1.49, "layer_strain_when_freed_percent": {"least": -1.6, "greatest": -0.7}, "layer_spacing_in_the_crystal_Å": 3.82, "shortest_contact_between_layers_Å": 3.27}, "structure": {"free_layer": {"layer_group_in_its_standard_setting": "p2_111", "cell": {"a": 5.53, "b": 5.688, "gamma": 90.0}, "columns": ["element", "x", "y", "height_Å"], "atoms": [["Pd", 0.5572, 0.2424, -0.007], ["Pd", 0.0572, 0.7576, 0.007], ["Se", 0.1571, 0.3641, -0.746], ["Se", 0.6571, 0.6359, 0.746], ["S", 0.4459, 0.8661, -0.661], ["S", 0.9459, 0.1339, 0.661]], "relaxed_in": "r²SCAN+rVV10"}, "bulk_crystal": {"cell": {"a": 5.621, "b": 5.73, "c": 7.647}, "sites": [["Pd", "4a", 0.0207, 0.0075, 0.4997], ["Se", "4a", 0.1239, 0.6139, 0.4061], ["S", "4a", 0.0933, 0.8838, 0.9177]], "relaxed_in": "r²SCAN+rVV10", "starting_structure": "a calculated one from the Materials Project"}}, "ground_state": {"method": "r²SCAN+rVV10", "program": "dft", "energy_above_hull_meV_per_atom": 14, "magnetic_order": "none"}, "notes_on_the_results": {"notes": ["Where the edges lie is less sure than the gap, since other valleys may come close.", "In HSE06, by the DFT code, at the same positions and without spin–orbit coupling, the layer's gap is 2.30 eV, indirect by 0.24 eV. The crystal's gap in HSE06 is 0.81 eV.", "The shortest contact between the crystal's layers is Pd–Se, which may be partly a chemical bond, unlike those in the van der Waals crystals of our tests.", "The remaining notes are on the crystal's structure and ground state.", "In r²SCAN+rVV10, a gap as narrow as this crystal's is often half the real one, or less."]}, "run_times": {"this_property": ["r²SCAN+rVV10 single point, 3 runs: from 14 s (6 atoms, 16 k-points, cell with vacuum) to 36 s (12 atoms, 180 k-points) on 4 vCPUs (AMD EPYC), summing to 71 s.", "r²SCAN+rVV10 single point, 5 runs (12 atoms, 180 k-points): 17 to 21 s each on 16 vCPUs (AMD EPYC), summing to 1.7 min.", "r²SCAN+rVV10 relaxation in a fixed cell, 4 runs (6 atoms, 36 k-points, cell with vacuum): from 10 s to 12 s (both of those: 5 steps) on 16 vCPUs (AMD EPYC), summing to 44 s.", "r²SCAN+rVV10 single point with band energies (6 atoms, 16 k-points, bands at 56 k-points, cell with vacuum): 13 s on 16 vCPUs (AMD EPYC).", "r²SCAN+rVV10 single point with band energies, 2 runs (6 atoms, 16 k-points, cell with vacuum): 17 s (bands at 9 k-points) and 22 s (bands at 25 k-points) on 4 vCPUs (AMD EPYC).", "HSE06 single point with band energies, 2 runs: 35 s (6 atoms, 18 k-points, bands at 5 k-points) and 52 s (12 atoms, 64 k-points, bands at 4 k-points) on 16 vCPUs (AMD EPYC).", "HSE06 single point (12 atoms, 64 k-points): 88 s on 16 vCPUs (AMD EPYC).", "Together these used 96 vCPU-minutes."]}}